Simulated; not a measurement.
{"formula": "Ba6Cu2Al", "space_group": "Immm", "property": "electric field gradients and quadrupole couplings", "method": {"name": "r²SCAN", "program": "dft", "known_error": "These runs use the DFT code's usual PAW data, as the ground state did."}, "notes": ["The gradients are for atoms at rest. Vzz is the tensor's principal value of largest size. A coupling is the size of eQVzz/h, for the isotope's tabulated quadrupole moment Q (Stone, IAEA, INDC(NDS)-0833, 2021). A site's number counts its element's sites in the structure's order.", "The gradients are those of the magnetic state, whose order, uneven filling of the orbitals or slight distortion can give a site a gradient or an asymmetry that the structure's symmetry forbids. Where it makes a site's atoms differ, the largest is given. An NQR line leaves out the hyperfine field of that order, which would split it.", "The remaining notes are on the crystal's structure and ground state.", "r²SCAN can give a metal moments that are too large, or that the real one lacks, and can choose the wrong order."], "caution": "Some of these results are doubtful; see the notes after them.", "values": {"sites": {"Ba1": {"Vzz_1e21_V_per_m2": 6.69, "asymmetry": 0.78, "isotope": "137Ba", "quadrupole_coupling_size_MHz": 38.2, "highest_NQR_line_MHz": 20.9}, "Ba2": {"Vzz_1e21_V_per_m2": 2.87, "asymmetry": 0.4, "isotope": "137Ba", "quadrupole_coupling_size_MHz": 16.4, "highest_NQR_line_MHz": 8.39}, "Ba3": {"Vzz_1e21_V_per_m2": 5.84, "asymmetry": 0.9, "isotope": "137Ba", "quadrupole_coupling_size_MHz": 33.3, "highest_NQR_line_MHz": 18.8}, "Cu1": {"Vzz_1e21_V_per_m2": 2.0, "asymmetry": 0.47, "Vzz_axis": "along c", "isotope": "63Cu", "quadrupole_coupling_size_MHz": 10.6, "highest_NQR_line_MHz": 5.52}, "Cu2": {"Vzz_1e21_V_per_m2": 2.42, "asymmetry": 0.18, "Vzz_axis": "along a", "isotope": "63Cu", "quadrupole_coupling_size_MHz": 12.8, "highest_NQR_line_MHz": 6.46}, "Al1": {"Vzz_1e21_V_per_m2": 1.01, "asymmetry": 0.37, "isotope": "27Al", "quadrupole_coupling_size_MHz": 3.58, "highest_NQR_line_MHz": 1.05}, "Al2": {"Vzz_1e21_V_per_m2": 1.04, "asymmetry": 0.16, "isotope": "27Al", "quadrupole_coupling_size_MHz": 3.7, "highest_NQR_line_MHz": 1.1}}}, "structure": {"cell": {"a": 10.826, "b": 11.709, "c": 11.763}, "sites": [["Ba", "8l", 0, 0.3216, 0.2438], ["Ba", "8m", 0.1839, 0, 0.1621], ["Ba", "8n", 0.2778, 0.3291, 0], ["Cu", "4g", 0, 0.1805, 0], ["Cu", "4i", 0, 0, 0.3969], ["Al", "2b", 0, 0.5, 0.5], ["Al", "2d", 0.5, 0, 0.5]], "relaxed_in": "r²SCAN", "starting_structure": "a guess, made by putting other elements into a known structure and scaling its cell"}, "ground_state": {"method": "r²SCAN", "program": "dft", "energy_above_hull_meV_per_atom": null, "magnetic_order": "ferromagnetic"}, "notes_on_the_results": {"notes": ["By Löwdin's projections in the DFT code, Cu1's d orbitals hold 9.79 electrons, and dxy + dx²−y² − (dxz + dyz)/2 − dz² is 0.00, with z along the axis of Vzz; Cu2's d orbitals hold 9.80 electrons, and dxy + dx²−y² − (dxz + dyz)/2 − dz² is 0.00, with z along the axis of Vzz. These counts move charge from anions to cations, so they compare only between sites with like neighbours, and to about 0.03 electron. A positive imbalance makes Vzz more positive, but uneven p orbitals, which aren't counted, often outweigh it.", "At Ba1, Ba2, Ba3, Al1 and Al2, a coarser mesh of k-points may change the gradient by up to a quarter, or by 0.04 × 10²¹ V/m² where it is small.", "Where the asymmetry is near 1, Vzz's sign and axis say little.", "The remaining notes are on the crystal's structure and ground state.", "We don't give the energy above the hull, which is in doubt."]}, "run_times": {"this_property": ["r²SCAN single point with electric field gradients (18 atoms, 256 k-points, spin-polarised): 7.7 min on 16 vCPUs (Intel Xeon).", "r²SCAN single point with electric field gradients on a coarser k-mesh as a check (18 atoms, 5×5×5 k-mesh, spin-polarised): 2.9 min on 16 vCPUs (Intel Xeon).", "r²SCAN single point, 2 runs (18 atoms, 5×5×5 k-mesh, spin-polarised): 3.8 to 12 min each on 16 vCPUs.", "Together these used 6.9 vCPU-hours."]}}